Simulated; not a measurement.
{"fragment": "CH3CH(CH2)NC(CH3)NCH(CH3)CH3", "formula": "C8H16N2", "covered_by": "Si*, 24 in the cell, or 15.4 a nm²", "face": "CoSi(100)", "about": "Part of a network of reactions for the thermal atomic layer deposition of CoSi on itself. The slab was cut from the crystal at rev-vdW-DF2's lattice (a = 4.419 Å), and is 7.5 Å thick, with its lowest 50% of atoms held and Co and Si outermost. In rev-vdW-DF2 it had the lowest surface energy, by only 1 to 3%, of 29 endings of 6 low-index faces that aren't polar, each in its smallest cell, at chemical potentials midway between those of the film's equilibria with its two neighbouring solids. In rev-vdW-DF2's tests of this slab with Cl, CO and an adatom, a finer k-mesh than the energies' moved an energy of adsorption by up to 0.008 eV (0.5%), a wider cell (where the site was the same) by 0.005 eV (0.3%), and more held layers by 0.01 eV (0.7%), where the percentages are of those energies' mean size. The clean slab has no moment in rev-vdW-DF2, but r²SCAN+rVV10 has a magnetic state that is 20 meV an atom lower, which isn't used.", "method": "Plane-wave PAW DFT in our DFT code. rev-vdW-DF2 made the structures and vibrations, from starts that learned potentials proposed, and r²SCAN+rVV10, optB88-vdW and RPBE are single points on those structures. optB88-vdW is close kin to rev-vdW-DF2, so their agreement shows little. RPBE has no dispersion, so it binds large fragments too weakly, to the slab and to each other. A star marks what is adsorbed. Energies are electronic, with no zero-point energy unless they say so. PET-MAD ran with D3 dispersion. The slab is Co64Si64, with its lowest 64 atoms held, in a cell of 1.56 nm² by 27.5 Å, with a dipole correction. Its k-mesh is 2×2 shifted for structures and 2×2 shifted for energies, which are extrapolated from a Gaussian smearing of 0.2 eV. Each energy had a search for lower electronic states. rev-vdW-DF2's also tested for a magnet, and the other methods have spin only where it found one. In a bond or a structure the slab's atoms are marked (s) and the layer's (l), and z is from the slab's highest atom under the layer alone. Atoms count as bonded within 1.22 times the sum of their covalent radii plus 0.1 Å, and hollows of different stacking aren't told apart. Wavenumbers are with the slab held still, so by the reduced mass the stretch of a bond to one of its atoms is too low, by up to about half where that atom is much the lighter. The layer is held still too, so the stretch of a heavy atom's bond to one of its light atoms can be several times too low. The layer serves as the surface. Its atoms stay near their places in the lowest arrangement found in which all touch the slab, and none of the slab's moves by over about 1.8 Å. Each energy is taken against that layer alone. Whatever the equation names is added to the whole layer. Whether such a layer would form, or last at a process's temperature, isn't tested here.", "the_layer_alone_in_rev-vdW-DF2": {"copies_by_their_bonds": {"Si to 1 Co and 1 Si": 12, "Si to 1 Co and 2 Si": 6, "Si to 1 Co": 4, "Si to 2 Co and 2 Si": 2}, "contacts_of_bonding_length_between_copies": {"Si–Si": 36}}, "known_errors": ["Against 9 binding energies of H, O and small molecules on Ru, Rh and Ir, derived from measurements, the mean absolute error was 0.33 eV (29% of the mean size) in rev-vdW-DF2, 0.49 (43%) in r²SCAN+rVV10, 0.33 (29%) in optB88-vdW and 0.29 (25%) in RPBE. In rev-vdW-DF2, all of them were too strong. RPBE's error is mostly that of NH₃ and two alkanes, which it binds too weakly or not at all. In rev-vdW-DF2, 7 differences between them of over 0.2 eV (0.61 on average) were 25% off, and 100% had the right sign. So rev-vdW-DF2 missed our pass mark (0.2 eV and 25%, with differences under 50% off and 85% right in sign). Trends between faces are barely tested. No measured case had a halogen, a precursor or a large ligand, or was on Mo or a compound.", "That check is of clean faces. Among spectators only two values were checked, water's binding among O on Ru and CO's barrier to burning among O on Rh (with 0.44 of a layer, against the measured 0.5), and the mean absolute error was 0.18 eV (20% of the mean size) in rev-vdW-DF2, 0.33 (37%) in r²SCAN+rVV10, 0.18 (21%) in optB88-vdW and 0.27 (30%) in RPBE. These are too few for a pass.", "A lower arrangement may exist. A fragment that is no step's reactant has seldom had such a start.", "Of 161 random states and tops on covered faces, a search twice as long from another seed found one lower by over 0.1 eV for 29 (18%), by 1.12 eV at most, and only a higher one for 25. It found one for 1 of the 2 that had none.", "In 14 random cases with no spin in the narrower cells, VASP's r²SCAN+rVV10 gave the saddles' heights over their two ends within 0.008 eV of this program's on average (1.0% of their mean size), and 0.04 eV at worst."], "search": "The learned potential PET-MAD relaxed 112 starts, and then 96 changes to the lowest. Another learned potential relaxed the lowest again, with more starts. DFT relaxed 3 of the proposed structures.", "reaction": "8 CH4(g) + 2 NH3(g) → CH3CH(CH2)NC(CH3)NCH(CH3)CH3* + 11 H2(g)", "its_energy_eV": {"covered": {"rev-vdW-DF2": 5.24, "r²SCAN+rVV10": 6.12, "optB88-vdW": 4.63, "RPBE": 8.24, "range": "3.61 eV, 60% of their mean size (1.49 eV without RPBE)", "signs": "agree"}, "clean": {"rev-vdW-DF2": 4.93, "r²SCAN+rVV10": 5.66, "optB88-vdW": 4.75, "RPBE": 8.33}}, "rise_from_the_clean_face_eV": {"rev-vdW-DF2": 0.31, "r²SCAN+rVV10": 0.46, "optB88-vdW": -0.13, "RPBE": -0.09, "range": "0.59 eV, 238% of their mean size (0.59 eV without RPBE)", "signs": "differ"}, "in_rev-vdW-DF2": {"bonded": "C to 1 Si; N to 1 Si (×2)", "bonded_on_the_clean_face": "C to 1 Si; N to 1 Co; N to 1 Si", "bonds_to_the_slab_Å": {"C1–Si(l)": [1.92], "N10–Si(l)": [1.88], "N16–Si(l)": [1.87]}, "own_bonds_Å": {"C1–C4": 1.55, "C4–C6": 1.53, "C4–N10": 1.49, "N10–C11": 1.34, "C11–C12": 1.51, "C11–N16": 1.34, "N16–C17": 1.49, "C17–C19": 1.53, "C17–C23": 1.53}, "bader_charge_e": -1.47, "bader_charges_e": {"C1": -0.63, "C4": 0.34, "C6": 0.02, "N10": -1.37, "C11": 1.01, "C12": 0.02, "N16": -1.37, "C17": 0.31, "C19": 0.02, "C23": 0.02}, "work_function_eV": {"the_layer_alone": 4.55, "with_it": 3.44}, "structure_Å": "C1 0.00 0.00 4.68; H2 -0.63 0.82 5.06; H3 -0.53 -0.95 4.86; C4 1.36 -0.03 5.42; H5 1.18 -0.37 6.44; C6 2.04 1.34 5.48; H7 2.99 1.28 6.04; H8 2.27 1.73 4.48; H9 1.38 2.07 5.98; N10 2.23 -1.01 4.72; C11 2.61 -2.17 5.29; C12 2.58 -2.29 6.79; H13 3.29 -3.04 7.14; H14 1.58 -2.59 7.14; H15 2.83 -1.33 7.25; N16 2.99 -3.18 4.50; C17 3.47 -4.51 5.01; H18 3.53 -5.11 4.08; C19 2.48 -5.25 5.90; H20 2.52 -4.95 6.95; H21 1.45 -5.14 5.53; H22 2.72 -6.33 5.86; C23 4.89 -4.46 5.57; H24 5.57 -3.94 4.89; H25 4.95 -3.96 6.55; H26 5.26 -5.49 5.70; Si(l) 0.28 0.16 2.79; Si(l) 2.45 -0.72 2.88; Si(l) 2.91 -2.96 2.64"}, "doubts": ["Some of these results are doubtful; see the notes after them."], "notes_on_the_results": {"doubts": ["CH3CH(CH2)NC(CH3)NCH(CH3)CH3* moves distant atoms of the slab or the layer by up to 1.09 Å, so its energy may include a change of the face itself.", "In rev-vdW-DF2 1 of 3 starts of CH3CH(CH2)NC(CH3)NCH(CH3)CH3* didn't stay as they were. The lowest of those left the surface or changed its bonds, 0.07 eV below the given state, which may be short-lived.", "The layer itself may not last. In rev-vdW-DF2 a structure of it in which a copy rose out of contact with the slab lay 0.13 eV lower, and was set aside."]}, "run_times": ["a search for a fragment's layers with the learned potential PET-MAD (160 atoms): 7,965 s on 16 vCPUs (AMD EPYC).", "anneals by molecular dynamics, and relaxations with a learned potential, and not DFT (152 atoms): 107 s on one shared H100.", "relaxations with a learned potential, and not DFT, 2 runs (152 to 178 atoms): 2 to 46 s each on one shared H100.", "rev-vdW-DF2 relaxation of a slab in our DFT code, 8 runs (152 to 178 atoms): 182 to 653 s each on 16 vCPUs (AMD EPYC, Intel Xeon).", "rev-vdW-DF2 single point on a slab in our DFT code, with a search for lower electronic states, 4 runs (152 to 178 atoms): 63 to 1,423 s each on 16 vCPUs (AMD EPYC, Intel Xeon).", "a search for a fragment's poses with the learned potential PET-MAD (178 atoms): 2,393 s on 16 vCPUs (AMD EPYC).", "r²SCAN+rVV10 single point on a slab in our DFT code, with a search for lower electronic states, 2 runs (152 to 178 atoms): 882 to 1,081 s each on 16 vCPUs (Intel Xeon).", "optB88-vdW single point on a slab in our DFT code, with a search for lower electronic states, 2 runs (152 to 178 atoms): 55 to 80 s each on 16 vCPUs (AMD EPYC).", "RPBE single point on a slab in our DFT code, with a search for lower electronic states, 2 runs (152 to 178 atoms): 45 to 84 s each on 16 vCPUs (AMD EPYC, Intel Xeon).", "rev-vdW-DF2 force constants of an adsorbate by finite differences in our DFT code, 5 runs (178 atoms): 1,211 to 3,775 s each on 16 vCPUs (AMD EPYC, Intel Xeon)."]}